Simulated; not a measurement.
{"film": "amorphous In–Ga–Zn oxide (In:Ga:Zn = 10:1:1)", "defect": "one H in an oxygen vacancy", "series": "Single H atoms in oxygen vacancies in amorphous In–Ga–Zn oxide (In:Ga:Zn = 10:1:1), from site to site", "method": "Plane-wave PAW DFT in our DFT code, at the one k-point (¼, ¼, ¼) and at the film's own fixed lattice. r²SCAN found the structures, with the middle of a smooth cutoff at 330 eV in the searches and then at 540 eV. HSE06, DD-PBE0 and HISS are single points at those structures, at 510 eV. DD-PBE0 has 1/ε∞ = 0.25 of exact exchange, by the film's calculated ε∞, and HISS is a double range-separated hybrid. An even number of electrons was relaxed without spin, and then tested for a lower magnetic state in r²SCAN, but in the hybrids only at saddles with a narrow gap. \"HSE06, relaxed\" is no single point, but has each structure converged again in HSE06. At each charge DFT relaxed starting structures about the site, and for a full shell that stayed there a learned potential proposed more. The lowest form at the site was taken, which needn't be the lowest in the cell. Where hops were searched, it then settled, step by step, into any lower minimum that it reaches with its electrons kept, either over less than 0.2 eV or, if that minimum is no hop away, by a way no higher than its lowest hop. Values are for the settled form unless they say otherwise. Only forms with the H on metal were searched, and a hydroxyl beside trapped electrons may lie lower. Further electrons count as the defect's if a metal within 4.2 Å of the H has a good share of them, so their trap may be a new bond beside it. Some starts at −1 moved metals or an O by 1 to 3 Å to make room for one, and how fast such a form arises is unknown. The learned potential followed up only the first round of those starts, and only where that gave a new or lower form. A formation energy has the Fermi level at the conduction edge, counts O from ½O₂ and H from ½H₂ at rest, and has Kumagai and Oba's correction for a charge's images. A level (q/q′) is the Fermi level at which those charges tie. Levels are counted from the same method's conduction edge in the perfect cell, with its atoms at rest, so a negative one is in the gap and a positive one in the band. That edge is at Γ, from a 2×2×2 mesh. Electrons that spread over more than a quarter of the atoms are the band's, and give no value. Atoms' shares and charges, lengths and harmonic wavenumbers are r²SCAN's. A free energy adds the ideal gas and three modes for each atom that comes or goes, and no other change in the film's vibrations or edges. To see whether the glass itself had relaxed, each full shell's form was undone, with any missing O put back in the best of up to 25 holes. A form one hop away wasn't, and may include such a gain. It's the end of one of the lowest few hops, and others may end lower. In, Ga and Zn count as bonded to O within 2.65, 2.35 and 2.5 Å, and to H within 2.45, 2.2 and 2.25. A bond to O is broken or made if it passes that by 0.15 Å on both sides. Coordinates are in Å from the O, the vacant site, the H or the middle of two H.", "film's_making": "The film is modelled by 7 cubic, periodic and stoichiometric cells of 177 atoms, with no surface and no hydrogen of their own. A learned potential cooled each from a melt, at 30 K/ps from 1,900 to 700 K, at no pressure. Most compositions were cooled more slowly, but those like this one then tend to crystallise. 1 more of this film's cells was dropped for beginning to crystallise. r²SCAN relaxed the cells to zero pressure, though a cube keeps a shear stress of about 1 GPa, and aged them: it put a vacancy (neutral, and +2) or a proton at each O, or a hydride beside each metal atom, relaxed, undid that and relaxed again, and kept any form that was over 0.04 eV lower with no O–O or metal–metal bond. A wider search can still find lower ones. A sputtered or ALD film isn't made so, and its structure may differ.", "known_errors": "At 34 sites r²SCAN's search was repeated with twice the effort and another seed. Of their 60 forms, 49 kept their energy within 0.05 eV. Seven came out lower, by up to 0.4 eV (about 30% of r²SCAN's gap), and four higher, by up to 0.75. Forms in five compositions were relaxed again in cells eight times as large, in r²SCAN at the lower cutoff and with no new search. Some bare vacancies then gave their electrons to the band, and fell by 0.4 to 1.5 eV (30% of r²SCAN's gap or more), so the small cell can hold forms that a film wouldn't. They were all three neutral ones whose filled level lay within 0.3 eV of the conduction edge, three of 13 from there to 0.7, and seven of nine at +1 within 0.6, but none of 13 deeper forms. With electrons kept at the defect, 39 levels moved by 0.05 eV (root mean square; 4% of that gap), and 81 formation energies by 0.06, but 20 others, in which more than five atoms move over 0.5 Å, by 0.18 (15%). At the same structures, 16 r²SCAN levels differed in VASP by 0.04 eV, and 40 formation energies by 0.07 (root mean squares; 3 and 5% of the gap). From each method's conduction edge, 29 levels lay on average 0.57 eV higher in r²SCAN than in the RPA with G₀W₀'s edge, and 0.40 higher in HSE06 (19 and 14% of G₀W₀'s gap). DD-PBE0's and HISS's differed from the RPA's by 2 and 5% of it (root mean squares), though their gaps are 17% wider. Those tests were made before starts that rearrange the film were added at −1. With about twice the starts, that form's energy then stayed within 0.05 eV at 11 of 16 sites, fell at two, by up to 0.7 eV (about half of r²SCAN's gap), and rose at three, by up to 0.5. In cells eight times as large, 20 forms with two electrons trapped beside one H were relaxed again too. Five of the nine whose filled level lay over r²SCAN's conduction edge or within 0.3 eV of it gave them to the band, but none of 11 deeper ones. With their electrons kept, their levels moved by 0.05 eV (root mean square; 3% of r²SCAN's gap). ", "lab_check": "We found no measured thermodynamic level or formation energy of this defect in an amorphous film, so those and their trends with composition are unchecked. In crystalline ZnO, r²SCAN makes H on an O site a shallow donor, as is observed. Five of hydrogen's harmonic wavenumbers in crystalline ZnO and In₂O₃ were 5.3% from measured ones in r²SCAN (root mean square, with the stretches' anharmonicity taken out), which just misses our bar of 5%. This defect's two were 8% low and 5% high. HSE06's gap of amorphous InGaZnO₄ is 21% under measured ones, and DD-PBE0's and HISS's are 8 to 9% over.", "cell": {"atoms": "In60 Ga6 Zn6 O105", "side_Å": 13.43, "film's_density_g/cm³": 6.57}, "site": "cell 7, site 128 (In2Ga), an O that was chosen at random, apart from its cell's others", "that_O_in_the_perfect_film": {"its_metals_(and_how_many_O_each_has)": "Ga at 1.84 Å (4 O), In at 2.13 Å (6 O), In at 2.17 Å (5 O)", "Bader_charge_e": -1.31, "electron's_potential_energy_over_the_mean_at_O_eV": -0.36, "atoms_within_3.5_Å_xyz": "O 0.00 0.00 0.00; Ga 1.09 1.24 -0.81; In -0.81 0.67 1.84; In -0.65 -1.94 -0.73; O 1.27 -2.35 -1.35; O 1.87 2.34 0.42; O -1.00 2.73 1.00; O 0.19 2.43 -1.93; O -1.43 -2.61 1.06; O 2.04 0.61 -2.34; O -0.86 -0.93 3.14; O -2.92 0.20 1.74; O -2.05 -1.55 -2.25; O 0.93 1.58 2.96"}, "cell's_gap_eV": {"r²SCAN": 1.16, "HISS": 3.02}, "calculated_static_permittivity_in_the_correction": 14.6, "charges": [{"charge": "+1", "starting_structures": "28", "hydrogen_is": "H on metal", "hydrogen": [{"nearest_O_Å": 2.795, "its_metals": "Ga at 1.63 Å (3 O), In at 2.33 Å (5 O)", "Bader_charge_e": -0.46}], "from_the_chosen_site_Å": 0.52, "film's_change": {"furthest_move": "O by 1.06 Å", "move_over_0.5_Å": "7 O, 1 Ga and 4 In", "bonds_broken": "2 In–O and 1 Ga–O", "bonds_made": "7 In–O"}, "atoms_within_3.5_Å_xyz": "H 0.00 0.00 0.00; Ga 0.79 1.10 -0.91; In -1.25 0.61 1.86; O 1.45 2.38 0.18; O -0.26 2.11 -2.06; O 1.71 0.43 -2.44; O -1.40 2.58 0.82; In -0.94 -2.71 -1.03; O 1.01 -2.57 -1.45; O 0.46 1.49 2.80; O -1.53 -1.14 2.90", "H's_wavenumbers_cm⁻¹": [1562, 696, 604], "formation_energy_eV": {"r²SCAN": 3.39}, "of_which_the_images'_correction_in_r²SCAN_eV": 0.1, "to_add_for_a_free_energy_eV": {"note": "Those two gases can't be in equilibrium together. In H₂, water sets a far lower potential for O, which wasn't calculated."}}, {"charge": "0", "starting_structures": "11, of which 8 gave electrons to the conduction band", "hydrogen_is": "H on metal", "hydrogen": [{"nearest_O_Å": 2.613, "its_metals": "In at 1.90 Å (4 O), In at 1.96 Å (4 O)", "Bader_charge_e": -0.46}], "trapped_electrons": {"of_the_highest_filled_level": "In with 5 O has 20% (and gains 0.38 e), In with 4 O has 13% (and gains 0.25 e)", "closest_of_those_metals": "In–In at 3.25 Å, against 3.58 in the perfect film"}, "from_the_chosen_site_Å": 1.0, "film's_change": {"furthest_move": "O by 3.55 Å", "move_over_0.5_Å": "2 O, 1 In and 1 Ga", "bonds_broken": "3 In–O", "bonds_made": "1 In–O and 1 Ga–O"}, "trapped_electrons'_Kohn–Sham_level_eV": {"r²SCAN": -0.09, "HISS": -1.06}, "formation_energy_eV": {"r²SCAN": 4.98, "HISS": 5.55}}, {"charge": "−1", "starting_structures": "107, of which 43 gave electrons to the conduction band, 4 went to another place or bonding and 10 trapped their charge elsewhere in the film", "hydrogen_is": "H on metal", "hydrogen": [{"nearest_O_Å": 2.806, "its_metals": "Ga at 1.64 Å (3 O), In at 2.21 Å (5 O)", "Bader_charge_e": -0.46}], "trapped_electrons": {"of_the_highest_filled_level": "In with 3 O has 18% (and gains 0.68 e), In with 4 O has 11% (and gains 0.48 e)", "closest_of_those_metals": "In–In at 2.81 Å, against 3.49 in the perfect film"}, "from_the_chosen_site_Å": 0.69, "film's_change": {"furthest_move": "O by 1.88 Å", "move_over_0.5_Å": "10 O, 5 In and 1 Ga", "bonds_broken": "4 In–O and 1 Ga–O", "bonds_made": "9 In–O and 1 Zn–O"}, "atoms_within_3.5_Å_xyz": "H 0.00 0.00 0.00; Ga 0.71 1.08 -1.01; In -1.32 0.54 1.69; O 1.32 2.48 -0.01; O -0.44 1.95 -2.15; O 1.64 0.42 -2.49; O -1.50 2.52 0.72; O 0.39 1.40 2.65; In -0.77 -2.74 -1.25; O 0.79 -3.19 0.22; O -1.64 -1.16 2.78; O -1.91 -2.88 0.55", "H's_wavenumbers_cm⁻¹": [1536, 763, 613], "trapped_electrons'_Kohn–Sham_level_eV": {"r²SCAN": -0.35, "HISS": -1.57}, "formation_energy_eV": {"r²SCAN": 4.98, "HISS": 4.7}, "of_which_the_images'_correction_in_r²SCAN_eV": 0.05, "to_add_for_a_free_energy_eV": {"note": "Those two gases can't be in equilibrium together. In H₂, water sets a far lower potential for O, which wasn't calculated."}}], "level_(+1/−1)_from_the_conduction_edge_eV": {"r²SCAN": 0.79, "HISS": 0.51}, "stable_charge_at_the_conduction_edge,_before_any_hop": {"r²SCAN": "+1", "HISS": "+1"}, "those_methods_agree_on_it": true, "formation_energy_of_this_site's_vacancy_with_no_H,_before_any_settling_elsewhere,_by_charge_eV": {"0": {"r²SCAN": 3.95, "HISS": 3.96}}, "energy_of_filling_it_from_H₂,_for_each_H,_with_electrons_at_the_conduction_edge_eV": {"from charge 0 to +1": {"r²SCAN": -0.56, "HISS": -0.28}, "from charge +2 to +1": {"r²SCAN": -0.14, "HISS": -0.92}}, "notes": ["At charge 0, in r²SCAN and HSE06, the highest filled level lies over the conduction edge or within 0.6 eV of it, so in a larger cell the band may take its electrons.", "At charge 0, relaxing in HSE06 led to another structure, with a move of 0.5 Å, so that has no value.", "At charge −1, a start whose charge was trapped further off, and so doesn't count as this defect's, lay 0.2 eV lower in the search.", "At charge −1, a start in which the vacancy or its H went to another place or bonding lay 0.7 eV lower in the search.", "At charge −1, the film doesn't go back once the defect is undone, but in r²SCAN stays 0.92 eV over where it began.", "HSE06's relaxation of the perfect film moved an atom by 0.6 Å, so its formation energies may include a change of the film's own."], "note_on_the_runs": "A run of rough relaxations has up to four, with the time of all and the steps of the longest.", "run_times": ["rough r²SCAN relaxations of a search, in our DFT code, 11 runs (177 atoms): 50 to 385 s each on 8 vCPUs (AMD EPYC, Intel Xeon).", "relaxations with a learned potential, and not DFT, 2 runs (177 atoms): 10 to 11 s each on one shared H100.", "rough r²SCAN relaxations of a search, in our DFT code, 63 runs (177 atoms): 91 to 3,250 s each on 4 vCPUs (AMD EPYC, AMD EPYC 9755, Intel Xeon).", "r²SCAN relaxation and single point, in our DFT code, 5 runs (177 atoms): 201 to 550 s each on 8 vCPUs (AMD EPYC, AMD EPYC 9755, Intel Xeon).", "single points in HSE06, DD-PBE0, HISS, with the search for lower states, in our DFT code, 3 runs (177 atoms): 42 to 182 s each on one H100.", "HSE06 relaxation and single point, in our DFT code, 3 runs (177 atoms): 27 to 75 s each on one H100.", "single points in HSE06, DD-PBE0, HISS, with the search for lower states, in our DFT code (177 atoms): 804 s on 16 vCPUs (AMD EPYC).", "HSE06 relaxation and single point, in our DFT code (177 atoms): 2,000 s on 16 vCPUs (Intel Xeon).", "r²SCAN force constants by finite differences, in our DFT code, 3 runs (177 atoms): 258 to 494 s each on 8 vCPUs (AMD EPYC, AMD EPYC 9755).", "the molecule O₂ in each method, in our DFT code (2 atoms): 82 s on one H200.", "the molecule H₂ in each method, in our DFT code (2 atoms): 65 s on one H200.", "rough r²SCAN relaxations of a search, in our DFT code (177 atoms): 9 s on one H200.", "r²SCAN relaxation and single point, in our DFT code (177 atoms): 16 s on one H200.", "single points in HSE06, DD-PBE0, HISS, with the search for lower states, in our DFT code (177 atoms): 48 s on one H200.", "HSE06 relaxation and single point, in our DFT code (177 atoms): 28 s on one H200.", "single points in r²SCAN, HSE06, DD-PBE0, HISS, with the search for lower states, in our DFT code (177 atoms): 148 s on one H200.", "single points in HSE06, with the search for lower states, in our DFT code (177 atoms): 44 s on one H200."]}